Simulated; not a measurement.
{"series": "Hf0.5Zr0.5O2 with 2n Al on cation sites, n Ti on cation sites and n anion vacancies, in a cell of 32 formula units, stress-free", "what_changes": "the number n", "about": "These values are gathered from the members' own records, and the series may have further members that aren't given here. A pair of members is compared in the methods that have both. The methods disagree on it if two put it in opposite orders, each by more than any stated margin, and it's otherwise too close to tell if one is within that margin. Signs are counted likewise. A percentage is null where the mean size is within the margin. Agreement between methods doesn't show that they're right.", "quantities": [{"quantity": "the monoclinic (P2₁/c) phase's energy over the polar phase's, in meV per formula unit", "methods_and_checks": ["DFT, from structures that the learned potential PET-MAD proposed. Each semilocal functional has its own relaxations, and any other method is a single point on those of r²SCAN+rVV10. The nearest checks against measurements follow, for r²SCAN+rVV10. The tetragonal phase's energy over the monoclinic's at 0 K, against the heats of that change in hot HfO2 and ZrO2: 28% too high on 2 values (mark 30%); the change is 98% off. This missed our marks. Whether the dopants with which one lab found a high remanent polarisation (Y, La, Sr, Ba, Nd, Sm and Er) favour polar over monoclinic HfO2, at 6.25%, more than those with a low one (Al, Ga, In, Mg, Co and Ni): 42 of 42 pairs go the right way. This met our marks. The order within either group wasn't tested. Which way HfO2's phases move with more Y, Sr, Ba, Mg or Ce, against experiment: 5 of 6 go the right way. This met our marks. The wrong one is Mg's."], "members": [{"member": "n = 0 (Hf16Zr16O64)", "r²SCAN+rVV10": -38.9, "r²SCAN": -55.7, "PBEsol": -56.4, "LDA": -44.2, "HSE06": -65.6}, {"member": "n = 1 (Zr15Hf14Al2TiO63)", "r²SCAN+rVV10": -29.3, "r²SCAN": -46.0, "PBEsol": -46.2, "LDA": -33.2, "HSE06": -58.8}, {"member": "n = 2 (Hf13Zr13Al4Ti2O62)", "note": "Its own record lists a doubt. Of two searches for the stress-free polar phase, before any neutral vacancy was added, the less distorted cell was kept, which lay 20% of the way to another phase or variant. The other, at 33%, was 5 meV per formula unit lower in r²SCAN+rVV10.", "r²SCAN": -64.0, "PBEsol": -69.8, "LDA": -62.8, "HSE06": -75.1}]}, {"quantity": "the tetragonal (P4₂/nmc) phase's energy over the polar phase's, in meV per formula unit", "methods_and_checks": ["DFT, from structures that the learned potential PET-MAD proposed. Each semilocal functional has its own relaxations, and any other method is a single point on those of r²SCAN+rVV10. The nearest checks against measurements follow, for r²SCAN+rVV10. The tetragonal phase's energy over the monoclinic's at 0 K, against the heats of that change in hot HfO2 and ZrO2: 28% too high on 2 values (mark 30%); the change is 98% off. This missed our marks. Whether the dopants with which one lab found a high remanent polarisation (Y, La, Sr, Ba, Nd, Sm and Er) favour polar over monoclinic HfO2, at 6.25%, more than those with a low one (Al, Ga, In, Mg, Co and Ni): 42 of 42 pairs go the right way. This met our marks. The order within either group wasn't tested. Which way HfO2's phases move with more Y, Sr, Ba, Mg or Ce, against experiment: 5 of 6 go the right way. This met our marks. The wrong one is Mg's."], "members": [{"member": "n = 0 (Hf16Zr16O64)", "r²SCAN+rVV10": 53.9, "r²SCAN": 56.4, "PBEsol": 50.5, "LDA": 39.2, "HSE06": 54.2}, {"member": "n = 1 (Zr15Hf14Al2TiO63)", "note": "Its own record lists a doubt. The cell that is listed as tetragonal is so only on average. It has distorted with the cell's own period, and only 47% of the Hf and Zr that could have eight bonds keep them. An undistorted tetragonal phase would lie higher.", "r²SCAN+rVV10": -11.0, "r²SCAN": -11.6, "PBEsol": -8.5, "LDA": -13.2, "HSE06": -14.4}, {"member": "n = 2 (Hf13Zr13Al4Ti2O62)", "note": "Its own record lists a doubt. Of two searches for the stress-free polar phase, before any neutral vacancy was added, the less distorted cell was kept, which lay 20% of the way to another phase or variant. The other, at 33%, was 5 meV per formula unit lower in r²SCAN+rVV10.", "r²SCAN": -41.1, "PBEsol": -41.0, "LDA": -47.6, "HSE06": -44.0}]}, {"quantity": "the polar phase's gap, in eV", "methods_and_checks": ["DFT, from structures that the learned potential PET-MAD proposed. Each semilocal functional has its own relaxations, and any other method is a single point on those of r²SCAN+rVV10. The gap counts a defect's level. The nearest checks against measurements follow. The HSE06 gap, against a film of Hf0.5Zr0.5O2: 6% too high on 1 value (mark 10%). This met our marks."], "members": [{"member": "n = 0 (Hf16Zr16O64)", "r²SCAN+rVV10": 4.58, "r²SCAN": 4.58, "PBEsol": 4.03, "LDA": 4.05, "HSE06": 5.72}, {"member": "n = 1 (Zr15Hf14Al2TiO63)", "r²SCAN+rVV10": 3.71, "r²SCAN": 3.7, "PBEsol": 3.3, "LDA": 3.31, "HSE06": 5.0}, {"member": "n = 2 (Hf13Zr13Al4Ti2O62)", "note": "Its own record lists a doubt. Of two searches for the stress-free polar phase, before any neutral vacancy was added, the less distorted cell was kept, which lay 20% of the way to another phase or variant. The other, at 33%, was 5 meV per formula unit lower in r²SCAN+rVV10.", "r²SCAN+rVV10": 3.2, "r²SCAN": 3.28, "PBEsol": 2.82, "LDA": 2.79, "HSE06": 4.46}], "agreement": {"margin": 0.03, "all methods": {"on_each_member's_sign": {"agree": 3, "disagree": 0}, "on_each_pair's_order": {"agree": 3, "disagree": 0}}, "r²SCAN against r²SCAN+rVV10": {"on_each_member's_sign": {"agree": 3, "disagree": 0}, "on_each_pair's_order": {"agree": 3, "disagree": 0}, "mean_difference": 0.0233, "mean_absolute_difference_as_percent_of_the_mean_size": 0.8, "mean_absolute_difference_in_changes_between_members_as_percent_of_their_mean_size": 6.5}, "PBEsol against r²SCAN+rVV10": {"on_each_member's_sign": {"agree": 3, "disagree": 0}, "on_each_pair's_order": {"agree": 3, "disagree": 0}, "mean_difference": -0.447, "mean_absolute_difference_as_percent_of_the_mean_size": 11.7, "mean_absolute_difference_in_changes_between_members_as_percent_of_their_mean_size": 12.3}, "LDA against r²SCAN+rVV10": {"on_each_member's_sign": {"agree": 3, "disagree": 0}, "on_each_pair's_order": {"agree": 3, "disagree": 0}, "mean_difference": -0.447, "mean_absolute_difference_as_percent_of_the_mean_size": 11.7, "mean_absolute_difference_in_changes_between_members_as_percent_of_their_mean_size": 9.4}, "HSE06 against r²SCAN+rVV10": {"on_each_member's_sign": {"agree": 3, "disagree": 0}, "on_each_pair's_order": {"agree": 3, "disagree": 0}, "mean_difference": 1.23, "mean_absolute_difference_as_percent_of_the_mean_size": 32.1, "mean_absolute_difference_in_changes_between_members_as_percent_of_their_mean_size": 10.9}}}, {"quantity": "the barrier to uniform reversal by the tetragonal structure, in meV per formula unit", "methods_and_checks": ["DFT, from structures that the learned potential PET-MAD proposed. Each semilocal functional has its own relaxations, and any other method is a single point on those of r²SCAN+rVV10. A barrier is its top over the starting state, so it leaves out the larger climb from any lower structure on the way. Barriers have no measured values. The nearest checks against measurements follow, for r²SCAN+rVV10. The steepest slope of a uniform reversal's energy against its polarisation, on the route where it's least, against the coercive fields along c of (111) HfO2 films with Ce, Y or Zr: 7.7 times as large on 5 values (mark 50%). This missed our marks. Films switch by nuclei and moving walls."], "members": [{"member": "n = 0 (Hf16Zr16O64)", "r²SCAN+rVV10": 62.2, "r²SCAN": 61.1, "PBEsol": 59.2, "LDA": 56.9, "HSE06": 59.4}, {"member": "n = 1 (Zr15Hf14Al2TiO63)", "r²SCAN+rVV10": 55.5, "r²SCAN": 53.1, "PBEsol": 54.5, "LDA": 55.6, "HSE06": 53.1}, {"member": "n = 2 (Hf13Zr13Al4Ti2O62)", "note": "No value, as the reversed state relaxed to a structure nearer to the tetragonal phase."}], "agreement": {"margin": 2.0, "all methods": {"on_each_member's_sign": {"agree": 2, "disagree": 0}, "on_each_pair's_order": {"agree": 0, "disagree": 0, "too_close_to_tell": 1}}, "r²SCAN against r²SCAN+rVV10": {"on_each_member's_sign": {"agree": 2, "disagree": 0}, "on_each_pair's_order": {"agree": 1, "disagree": 0}, "mean_difference": -1.75, "mean_absolute_difference_as_percent_of_the_mean_size": 3.0, "mean_absolute_difference_in_changes_between_members_as_percent_of_their_mean_size": 19.4}, "PBEsol against r²SCAN+rVV10": {"on_each_member's_sign": {"agree": 2, "disagree": 0}, "on_each_pair's_order": {"agree": 1, "disagree": 0}, "mean_difference": -2.0, "mean_absolute_difference_as_percent_of_the_mean_size": 3.4, "mean_absolute_difference_in_changes_between_members_as_percent_of_their_mean_size": 29.9}, "LDA against r²SCAN+rVV10": {"on_each_member's_sign": {"agree": 2, "disagree": 0}, "on_each_pair's_order": {"agree": 0, "disagree": 0, "too_close_to_tell": 1}, "mean_difference": -2.6, "mean_absolute_difference_as_percent_of_the_mean_size": 4.6, "mean_absolute_difference_in_changes_between_members_as_percent_of_their_mean_size": 80.6}, "HSE06 against r²SCAN+rVV10": {"on_each_member's_sign": {"agree": 2, "disagree": 0}, "on_each_pair's_order": {"agree": 1, "disagree": 0}, "mean_difference": -2.6, "mean_absolute_difference_as_percent_of_the_mean_size": 4.4, "mean_absolute_difference_in_changes_between_members_as_percent_of_their_mean_size": 6.0}}}, {"quantity": "the barrier to uniform reversal across the cation planes, in meV per formula unit", "methods_and_checks": ["DFT, from structures that the learned potential PET-MAD proposed. Each semilocal functional has its own relaxations, and any other method is a single point on those of r²SCAN+rVV10. A barrier is its top over the starting state, so it leaves out the larger climb from any lower structure on the way. Barriers have no measured values. The nearest checks against measurements follow, for r²SCAN+rVV10. The steepest slope of a uniform reversal's energy against its polarisation, on the route where it's least, against the coercive fields along c of (111) HfO2 films with Ce, Y or Zr: 7.7 times as large on 5 values (mark 50%). This missed our marks. Films switch by nuclei and moving walls."], "members": [{"member": "n = 0 (Hf16Zr16O64)", "r²SCAN+rVV10": 148.2, "r²SCAN": 161.8, "PBEsol": 152.4, "LDA": 148.3, "HSE06": 181.5}, {"member": "n = 1 (Zr15Hf14Al2TiO63)", "r²SCAN+rVV10": 140.0, "r²SCAN": 153.7, "PBEsol": 138.1, "LDA": 132.6, "HSE06": 169.7}, {"member": "n = 2 (Hf13Zr13Al4Ti2O62)", "note": "No value, as the reversed state relaxed to a structure nearer to the tetragonal phase."}], "agreement": {"margin": 2.0, "all methods": {"on_each_member's_sign": {"agree": 2, "disagree": 0}, "on_each_pair's_order": {"agree": 1, "disagree": 0}}, "r²SCAN against r²SCAN+rVV10": {"on_each_member's_sign": {"agree": 2, "disagree": 0}, "on_each_pair's_order": {"agree": 1, "disagree": 0}, "mean_difference": 13.7, "mean_absolute_difference_as_percent_of_the_mean_size": 9.5, "mean_absolute_difference_in_changes_between_members_as_percent_of_their_mean_size": 1.2}, "PBEsol against r²SCAN+rVV10": {"on_each_member's_sign": {"agree": 2, "disagree": 0}, "on_each_pair's_order": {"agree": 1, "disagree": 0}, "mean_difference": 1.15, "mean_absolute_difference_as_percent_of_the_mean_size": 2.1, "mean_absolute_difference_in_changes_between_members_as_percent_of_their_mean_size": 74.4}, "LDA against r²SCAN+rVV10": {"on_each_member's_sign": {"agree": 2, "disagree": 0}, "on_each_pair's_order": {"agree": 1, "disagree": 0}, "mean_difference": -3.65, "mean_absolute_difference_as_percent_of_the_mean_size": 2.6, "mean_absolute_difference_in_changes_between_members_as_percent_of_their_mean_size": 91.5}, "HSE06 against r²SCAN+rVV10": {"on_each_member's_sign": {"agree": 2, "disagree": 0}, "on_each_pair's_order": {"agree": 1, "disagree": 0}, "mean_difference": 31.5, "mean_absolute_difference_as_percent_of_the_mean_size": 21.9, "mean_absolute_difference_in_changes_between_members_as_percent_of_their_mean_size": 43.9}}}, {"quantity": "the barrier on the lowest free path found, in meV per formula unit", "methods_and_checks": ["DFT, from structures that the learned potential PET-MAD proposed. Each semilocal functional has its own relaxations, and any other method is a single point on those of r²SCAN+rVV10. A barrier is its top over the starting state, so it leaves out the larger climb from any lower structure on the way. On a free path the rows of atoms needn't reverse in step, so its barrier depends on the cell's size. The main method is r²SCAN+rVV10. The other methods have only the saddle that is highest in the main one. Barriers have no measured values. The nearest checks against measurements follow, for r²SCAN+rVV10. The steepest slope of a uniform reversal's energy against its polarisation, on the route where it's least, against the coercive fields along c of (111) HfO2 films with Ce, Y or Zr: 7.7 times as large on 5 values (mark 50%). This missed our marks. Films switch by nuclei and moving walls."], "members": [{"member": "n = 0 (Hf16Zr16O64)", "r²SCAN+rVV10": 56.8, "r²SCAN": 61.4, "PBEsol": 56.3, "LDA": 55.9}, {"member": "n = 1 (Zr15Hf14Al2TiO63)", "r²SCAN+rVV10": 24.4, "r²SCAN": 21.9, "PBEsol": 25.6, "LDA": 26.2, "HSE06": 22.1}, {"member": "n = 2 (Hf13Zr13Al4Ti2O62)", "note": "Not every route had a reversed state to search towards. Its own record lists a doubt. Of two searches for the stress-free polar phase, before any neutral vacancy was added, the less distorted cell was kept, which lay 20% of the way to another phase or variant. The other, at 33%, was 5 meV per formula unit lower in r²SCAN+rVV10.", "r²SCAN+rVV10": 11.2, "r²SCAN": 11.5, "PBEsol": 10.3, "LDA": 6.4, "HSE06": 12.4}]}, {"quantity": "the polarisation that reverses by the tetragonal structure, in μC/cm²", "methods_and_checks": ["DFT, from structures that the learned potential PET-MAD proposed. Each semilocal functional has its own relaxations, and any other method is a single point on those of r²SCAN+rVV10. The nearest checks against measurements follow, for r²SCAN+rVV10. The polarisation by the tetragonal route, against spontaneous ones inferred from Y-doped HfO2 films: 12% off on 3 values (mark 20%). This met our marks. That polarisation, against √3 times the remanent one of (111) HfO2 films with Ce, Y or Zr: 2.1 times as large on 5 values (mark 20%); the changes are 46% off; 2 of 2 go the right way. This missed our marks. A remanent value counts only the part of a film that is polar and switches."], "members": [{"member": "n = 0 (Hf16Zr16O64)", "r²SCAN+rVV10": 53.8, "r²SCAN": 52.0, "PBEsol": 54.5, "LDA": 56.7}, {"member": "n = 1 (Zr15Hf14Al2TiO63)", "r²SCAN+rVV10": 42.6, "r²SCAN": 39.5, "PBEsol": 44.5, "LDA": 47.6}, {"member": "n = 2 (Hf13Zr13Al4Ti2O62)", "note": "No value, as the reversed state relaxed to a structure nearer to the tetragonal phase."}], "agreement": {"margin": 0.3, "all methods": {"on_each_member's_sign": {"agree": 2, "disagree": 0}, "on_each_pair's_order": {"agree": 1, "disagree": 0}}, "r²SCAN against r²SCAN+rVV10": {"on_each_member's_sign": {"agree": 2, "disagree": 0}, "on_each_pair's_order": {"agree": 1, "disagree": 0}, "mean_difference": -2.45, "mean_absolute_difference_as_percent_of_the_mean_size": 5.1, "mean_absolute_difference_in_changes_between_members_as_percent_of_their_mean_size": 11.6}, "PBEsol against r²SCAN+rVV10": {"on_each_member's_sign": {"agree": 2, "disagree": 0}, "on_each_pair's_order": {"agree": 1, "disagree": 0}, "mean_difference": 1.3, "mean_absolute_difference_as_percent_of_the_mean_size": 2.7, "mean_absolute_difference_in_changes_between_members_as_percent_of_their_mean_size": 10.7}, "LDA against r²SCAN+rVV10": {"on_each_member's_sign": {"agree": 2, "disagree": 0}, "on_each_pair's_order": {"agree": 1, "disagree": 0}, "mean_difference": 3.95, "mean_absolute_difference_as_percent_of_the_mean_size": 8.2, "mean_absolute_difference_in_changes_between_members_as_percent_of_their_mean_size": 18.7}}}, {"quantity": "the polarisation that reverses across the cation planes, in μC/cm²", "methods_and_checks": ["DFT, from structures that the learned potential PET-MAD proposed. Each semilocal functional has its own relaxations, and any other method is a single point on those of r²SCAN+rVV10. The nearest checks against measurements follow, for r²SCAN+rVV10. The polarisation by the tetragonal route, against spontaneous ones inferred from Y-doped HfO2 films: 12% off on 3 values (mark 20%). This met our marks. That polarisation, against √3 times the remanent one of (111) HfO2 films with Ce, Y or Zr: 2.1 times as large on 5 values (mark 20%); the changes are 46% off; 2 of 2 go the right way. This missed our marks. A remanent value counts only the part of a film that is polar and switches."], "members": [{"member": "n = 0 (Hf16Zr16O64)", "r²SCAN+rVV10": 67.3, "r²SCAN": 68.5, "PBEsol": 67.0, "LDA": 66.7}, {"member": "n = 1 (Zr15Hf14Al2TiO63)", "r²SCAN+rVV10": 75.2, "r²SCAN": 76.8, "PBEsol": 73.5, "LDA": 73.2}, {"member": "n = 2 (Hf13Zr13Al4Ti2O62)", "note": "No value, as the reversed state relaxed to a structure nearer to the tetragonal phase."}], "agreement": {"margin": 0.3, "all methods": {"on_each_member's_sign": {"agree": 2, "disagree": 0}, "on_each_pair's_order": {"agree": 1, "disagree": 0}}, "r²SCAN against r²SCAN+rVV10": {"on_each_member's_sign": {"agree": 2, "disagree": 0}, "on_each_pair's_order": {"agree": 1, "disagree": 0}, "mean_difference": 1.4, "mean_absolute_difference_as_percent_of_the_mean_size": 2.0, "mean_absolute_difference_in_changes_between_members_as_percent_of_their_mean_size": 5.1}, "PBEsol against r²SCAN+rVV10": {"on_each_member's_sign": {"agree": 2, "disagree": 0}, "on_each_pair's_order": {"agree": 1, "disagree": 0}, "mean_difference": -1.0, "mean_absolute_difference_as_percent_of_the_mean_size": 1.4, "mean_absolute_difference_in_changes_between_members_as_percent_of_their_mean_size": 17.7}, "LDA against r²SCAN+rVV10": {"on_each_member's_sign": {"agree": 2, "disagree": 0}, "on_each_pair's_order": {"agree": 1, "disagree": 0}, "mean_difference": -1.3, "mean_absolute_difference_as_percent_of_the_mean_size": 1.8, "mean_absolute_difference_in_changes_between_members_as_percent_of_their_mean_size": 17.7}}}]}